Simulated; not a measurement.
{"formula": "Cu2O(SO4)", "space_group": "C2/m", "property": "band gap", "method": {"name": "HSE06, without phonons or spin–orbit coupling", "program": "dft", "known_error": "In our tests on nine magnetic oxides of copper, HSE06's gap was always wider than the measured one, by 1.4 eV on average."}, "notes": ["Whether the gap is direct is judged in the zone of the magnetic cell, which is twice as large as the crystal's primitive cell and folds its bands.", "Excitations within a partly filled d shell can absorb light far below this gap.", "The remaining notes are on the crystal's structure and ground state.", "r²SCAN can choose the wrong magnetic order, or give one to a crystal that really has none."], "caution": "The crystal's structure or ground state is in some doubt; see the notes after the results.", "structure": {"cell": {"a": 9.352, "b": 6.304, "c": 7.67, "beta": 122.57}, "sites": [["Cu", "4e", 0.25, 0.25, 0], ["Cu", "4i", 0.0723, 0, 0.2183], ["S", "4i", 0.4013, 0, 0.6842], ["O", "4i", 0.1505, 0, 0.0214], ["O", "4i", 0.2976, 0, 0.457], ["O", "4i", 0.3009, 0, 0.7778], ["O", "8j", 0.0137, 0.3076, 0.7495]], "relaxed_in": "r²SCAN", "starting_structure": "a measured one from the Crystallography Open Database"}, "values": {"band_gap_eV": 3.48, "gap_type": "indirect, but nearly direct", "least_direct_gap_eV": 3.5, "sizes_of_the_largest_moments_within_atomic_spheres_μB": {"Cu": 0.75, "O": 0.15}}, "measured": ["Measured: ordered moment 0.86 μB (monoclinic dolerophanite, for Cu, 1.5 K, neutron powder diffraction)."], "ground_state": {"method": "r²SCAN", "program": "dft", "energy_above_hull_meV_per_atom": 17, "band_gap_eV": 1.1, "magnetic_order": "antiferromagnetic"}, "notes_on_the_results": {"notes": ["The remaining notes are on the crystal's structure and ground state.", "In its magnetic order, a distortion shifts atoms by up to 0.02 Å, which is averaged out in the structure that is given."]}, "run_times": {"this_property": ["HSE06 single point with band energies (32 atoms, 24 k-points, bands at 3 k-points, spin-polarised): 18 min on 16 vCPUs (Intel Xeon)."]}}